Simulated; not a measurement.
{"formula": "RbZnInAs2", "space_group": "C2/m", "property": "relaxed structure and formation energy", "method": {"name": "r²SCAN+rVV10", "program": "dft"}, "notes": ["A learned potential took the relaxation's first steps, and DFT finished it. No distortion of lower symmetry was looked for, except any that an order of spins or orbitals brings, so the crystal may be unstable against one.", "The hull is built from a list of measured and predicted phases of these elements, in the same method. Most of those were relaxed by a learned potential and then loosely by DFT, which in a few left the potential's cell as it was.", "A label such as As1 counts that element's sites, in the structure's order.", "The formation energy is relative to bcc Rb, hcp Zn, fcc In and grey As.", "Our list of phases has no other structure of this formula, so none was compared."], "caution": "Some of these results are doubtful; see the notes after them.", "structure": {"cell": {"a": 13.654, "b": 4.273, "c": 9.896, "beta": 98.23}, "sites": [["Rb", "4i", 0.1593, 0, 0.1671], ["Zn", "4i", 0.1755, 0, 0.5756], ["In", "4i", 0.4542, 0, 0.3122], ["As", "4i", 0.1261, 0, 0.814], ["As", "4i", 0.3634, 0, 0.5578]], "relaxed_in": "r²SCAN+rVV10", "before_relaxation": {"source": "a calculated one from the Alexandria database", "space_group": "C2/m", "cell": {"a": 13.985, "b": 4.348, "c": 10.063, "beta": 98.82}, "sites": [["Rb", "4i", 0.1608, 0, 0.1683], ["Zn", "4i", 0.1739, 0, 0.576], ["In", "4i", 0.4558, 0, 0.3134], ["As", "4i", 0.1252, 0, 0.8124], ["As", "4i", 0.3621, 0, 0.5568]]}}, "values": {"formation_energy_eV_per_atom": -0.459, "energy_above_hull_meV_per_atom": 26, "cohesive_energy_eV_per_atom": 2.72, "band_gap_eV": 0.76, "gap_is_direct": false, "least_direct_gap_eV": 0.78, "density_g_per_cm3": 4.83, "volume_Å3_per_atom": 28.57, "magnetic_order": "none", "dimensions_of_bonding": 3, "is_polar": false, "nearest_neighbours_Å": {"Zn–As": 2.53, "In–As": 2.63, "Rb–As": 3.46}, "neighbours": {"Rb": "6 As at 3.46 to 3.93 Å and 2 Zn at 3.81 Å [distorted RbAs₆ trigonal prism; 1 more As at 4.43 Å]", "Zn": "4 As (2 at 2.53, 1 at 2.54 and 1 at 2.60 Å) and 2 In at 3.08 Å [ZnAs₄, with angles of 96, 115 and 117°]", "In": "4 As (3 at 2.63 and 1 at 2.88 Å) and 2 Zn at 3.08 Å [InAs₄, with angles of 95, 102, 108 and 122°]", "As1": "1 Zn at 2.54 Å, 2 In at 2.63 Å and 4 Rb (1 at 3.46, 2 at 3.61 and 1 at 3.93 Å)", "As2": "3 Zn (2 at 2.53 and 1 at 2.60 Å), 2 In at 2.63 and 2.88 Å and 2 Rb at 3.51 Å"}, "shortest_distances_of_other_pairs_Å": {"Zn–Zn": 3.44, "In–In": 3.75, "Rb–In": 3.95}, "lowest_mixture_of_other_formulas": [{"formula": "RbZnAs", "space_group": "P6_3/mmc", "share_of_atoms": 0.6, "formation_energy_eV_per_atom": -0.569, "structure_is_by_analogy": true}, {"formula": "InAs", "space_group": "F-43m", "share_of_atoms": 0.4, "formation_energy_eV_per_atom": -0.36, "structure_is_from": "the Materials Project"}], "energy_above_that_mixture_meV_per_atom": 26}, "notes_on_the_results": {"notes": ["Through its 4 As, Zn shares edges with 2 Zn and 2 In, and corners with 2 Zn (Zn–As–Zn 115°) and 4 In. Through its 4 As, In shares edges with 2 Zn and 1 In, and corners with 4 Zn and 2 In (In–As–In 108°). That count leaves out Rb.", "No moments survive from a start with parallel spins.", "The band gap is indirect, from the zone-boundary point k = (0, 0, 0.5) to Γ. The least direct gap lies at Γ. Here k is in the reciprocal axes of the conventional cell.", "At its size, the gap in r²SCAN+rVV10 is typically 20 to 40% too narrow, by our tests, and can be under half the real one."], "on_the_method": {"known_error": "On compounds with a large volume per atom in our tests, it missed measured formation enthalpies by 0.06 eV per atom and volumes by 1.7% on average. Its competing phases and elements may have used any of our builds. Put on one zero, their energies agreed within 0.13 meV per atom in nine of ten, but about one magnetic run in fifty ended in another state."}}, "run_times": {"relaxation_and_ground_state": ["The learned potential PET-MAD, first guess at the structure, which DFT may not use (10 atoms): 16 s on 4 vCPUs (AMD EPYC).", "r²SCAN+rVV10 single point (10 atoms, 36 k-points, spin-polarised): 17 s on 4 vCPUs (Intel Xeon).", "r²SCAN+rVV10 single point, 2 runs (10 atoms): 6 s (192 k-points) and 7 s (144 k-points) on 16 vCPUs.", "r²SCAN+rVV10 relaxation (10 atoms, 81 k-points, 6 steps): 16 s on 16 vCPUs (Intel Xeon).", "r²SCAN+rVV10 single point with band energies, 2 runs (10 atoms, 96 k-points): 11 s (bands at 30 k-points) and 15 s (bands at 140 k-points) on 16 vCPUs (Intel Xeon).", "Together these used 17 vCPU-minutes."]}}